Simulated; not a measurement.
{"formula": "HfTi3C2", "space_group": "P-3m1", "property": "Bader charges", "method": {"name": "r²SCAN, with Bader's analysis of the density", "program": "our DFT code", "known_error": "In our tests on over 100 crystals, our DFT code's and VASP's mean charges of an element differed by 0.01 e in the median, and by about 0.3 e at most, in perchlorates, where our DFT code's match a calculation with all the electrons."}, "notes": ["A Bader charge is not an oxidation state: in a salt it's usually smaller, and in an alloy it also counts how the atoms share the space.", "Our own script averages the atoms' charges, and gives any maximum of the density on a bond between two like atoms of a non-metal or metalloid to those atoms.", "Electrons between the atoms, as in an electride, count as an atom's unless the density has a maximum there.", "The values leave out spin–orbit coupling."], "values": {"mean_charges_e": {"Hf": 0.84, "Ti": 1.15, "C": -2.15}, "mean_basin_volumes_Å3": {"Hf": 19.3, "Ti": 12.7, "C": 13.6}}, "structure": {"cell": {"a": 6.227, "c": 5.04}, "sites": [["Hf", "2d", "1/3", "2/3", 0.2615], ["Ti", "6i", 0.1668, 0.8332, 0.774], ["C", "1a", 0, 0, 0], ["C", "3e", 0.5, 0, 0]], "relaxed_in": "r²SCAN", "starting_structure": "a calculated one from the Alexandria database"}, "ground_state": {"method": "r²SCAN", "program": "our DFT code", "energy_above_hull_meV_per_atom": 67, "magnetic_order": "none"}, "run_times": {"this_property": ["Our DFT code, r²SCAN single point with Bader charges (12 atoms, 640 k-points): 36 s on 4 vCPUs (AMD EPYC)."]}}